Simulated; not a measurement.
{"formula": "BaBe2Si2O7", "space_group": "Pmn2_1", "property": "point defect", "of": {"defect": "Be on Si's site"}, "method": {"name": "HSE06 supercell at one k-point, with the atoms held where r²SCAN left them after a search in PBEsol, and corrected for its size", "program": "VASP 6.6.1, with our DFT code for the band gap and the permittivities, and pydefect 0.10.1 for the correction"}, "notes": ["Charges from +2 to −2 were calculated, in a supercell of 96 atoms whose images lie 9.8 Å apart. There, at one mean-value k-point, away from Γ, VASP relaxed 14 defect structures with PBEsol, and then, with r²SCAN, the best at each charge that the defect held. A relaxation stops, often at its first step in the second functional, once it is predicted to gain under 4 meV more in the first or 8 meV in the second, and that gain is counted. One that runs out of steps may have up to 50 meV left. The size correction (after Kumagai and Oba) uses a static permittivity of 8.7 to 9.5 by axis.", "The remaining notes are on the crystal's structure and ground state.", "The gap in r²SCAN is typically 20 to 30% too narrow, by our tests."], "caution": "Some of these results are doubtful; see the notes after them.", "values": {"stable_charges": null, "transition_levels": null}, "structure": {"cell": {"a": 11.648, "b": 4.918, "c": 4.675}, "sites": [["Ba", "2a", 0, 0.2027, 0], ["Be", "4b", 0.2491, 0.8308, 0.007], ["Si", "4b", 0.1285, 0.675, 0.5209], ["O", "2a", 0, 0.7751, 0.4093], ["O", "4b", 0.133, 0.7302, 0.8603], ["O", "4b", 0.1394, 0.3553, 0.4522], ["O", "4b", 0.2231, 0.8663, 0.3579]], "relaxed_in": "r²SCAN", "starting_structure": "a measured one from the Crystallography Open Database"}, "ground_state": {"method": "r²SCAN", "program": "our DFT code", "energy_above_hull_meV_per_atom": 0, "magnetic_order": "none"}, "notes_on_the_results": {"notes": ["VASP then ran HSE06 on five of the defect's structures and on the perfect cell, with the atoms held. Those are the states that were stable in r²SCAN or might become so, and the hybrid hasn't tested any other charge. The valence-band top is the perfect cell's highest level, moved by r²SCAN's step from its k-point to the true top, and the gap of 7.6 eV is HSE06's by our DFT code.", "Its levels in HSE06 aren't settled, since not every run finished soundly.", "Counting from the valence-band top, the study from r²SCAN's energies, in the same gap, has (+1/0) at 0.89 eV; (0/−1) at 2.19 eV; (−1/−2) at 2.93 eV. Not all of that study's levels are settled.", "These further numbers aren't settled. By HSE06's own states, at +1, 0, −1 and −2, (+1/0) lies 0.44 eV above the valence-band top, (0/−1) lies 2.41 eV above the valence-band top and (−1/−2) lies 2.79 eV above the valence-band top."], "on_the_method": {"known_error": "This sort of defect wasn't checked systematically, but donors' levels deeper than 0.1 eV were 0.3 eV from measured ones on average, and anion vacancies' 0.5 eV."}}, "run_times": {"this_property": ["Our DFT code, r²SCAN single point (24 atoms, 32 k-points): 13 s on 4 vCPUs (AMD EPYC).", "Our DFT code, HSE06 single point with band energies (24 atoms, 18 k-points, bands at 2 k-points): 61 s on 16 vCPUs (AMD EPYC).", "Our DFT code, r²SCAN single point with band energies (24 atoms, 72 k-points, bands at 4 k-points): 24 s on 4 vCPUs (AMD EPYC).", "Our DFT code, r²SCAN DFPT Γ-point phonons, permittivity and Born charges with their ground state (24 atoms, 32 k-points, further k-points of its own for the field's response): 42 s on 16 vCPUs (AMD EPYC).", "pydefect, finite-size charge corrections, 18 runs: 2 to 4 s each on 4 vCPUs, summing to 42 s.", "Its runs, timed or not, include those on the perfect crystal, and the semilocal search for the defect's structures."]}}